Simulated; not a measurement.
{"series": "A molecule breaks one of a surface atom's bonds (the etchant: HF; the proton's relay: none; the surface: amorphous Si₃N₄ with 4.3 NH₂ and 4.3 NH per nm²; the site: 1; the atom's end groups at first: F; the kind of bond: one to the solid; the earlier steps' gas: HF)", "what_changes": "the number of earlier steps on that atom", "about": "These values are gathered from the members' own records, and the series may have further members that aren't given here. A pair of members is compared in the methods that have both. The methods disagree on it if two put it in opposite orders, each by more than any stated margin, and it's otherwise too close to tell if one is within that margin. Signs are counted likewise. A percentage is null where the mean size is within the margin. Agreement between methods doesn't show that they're right.", "quantities": [{"quantity": "the barrier from the lowest earlier minimum on the surface to the saddle, in eV", "methods_and_checks": ["Plane-wave PAW DFT on slabs in VASP 6.6.1, with no zero-point terms. A learned potential proposed the structures, r²SCAN+rVV10 converged them, and any other method is a single point on those. Where 17 saddles from the same search were set against experiments, mostly for small molecules on silicon and metals, r²SCAN+rVV10's energy from the gas was off by 0.38 eV on average (70% of their mean size), and too low in 16. Against seven measured activation energies of eliminations from silanes, halodisilanes and germanes in the gas, r²SCAN+rVV10 with zero-point terms was off by 0.18 eV on average (8%), and missed our mark on the changes between like reactions (0.28 eV off, or about 100% of their mean size). On those molecules ωB97M-V (7%) and CCSD(T) (5%) met our marks. The highest step of one atom's removal didn't predict the measured activation energies of eight whole etches of Si and SiO₂, and missed our mark. Three of those, all by halogens or their atoms, had a stage for which no path to a stable product was found, and the other five were off by 0.8 eV on average (about 80%). These checks, and any counts of repeated searches, are from calculations in our DFT code, another code. The quickest 26 of 28 steps that were searched afresh in both codes had the same sort of outcome, though in one a search found only a part of the path. Their r²SCAN+rVV10 barriers and other energies differed by a mean 0.018 eV (under 2%), and by at most 0.05 eV but for two reaction energies (0.13 and 0.28 eV), whose searches probably found different products. The other 2 weren't compared. RPBE has no dispersion term, so can put a state that dispersion binds, as it does a large adsorbed molecule, far too high. The methods' agreement is therefore also counted without it."], "members": [{"member": "0, (*N)₃SiF, bond to *N (a back bond)", "note": "Its own record lists a doubt.", "r²SCAN+rVV10": 1.18, "HSE06-D3(BJ)": 1.33, "rev-vdW-DF2": 1.15, "RPBE": 1.35}, {"member": "1, (*N)₂SiF₂, bond to *N (a back bond)", "note": "Its own record lists a doubt.", "r²SCAN+rVV10": 1.38, "HSE06-D3(BJ)": 1.44, "rev-vdW-DF2": 1.32, "RPBE": 1.36}, {"member": "2, (*N)SiF₃, bond to *N (a back bond)", "note": "Its own record lists a doubt.", "r²SCAN+rVV10": 1.33, "HSE06-D3(BJ)": 1.42, "rev-vdW-DF2": 1.31, "RPBE": 1.4}], "agreement": {"margin": 0.03, "all methods but RPBE": {"on_each_member's_sign": {"agree": 3, "disagree": 0}, "on_each_pair's_order": {"agree": 2, "disagree": 0, "too_close_to_tell": 1}}, "all methods": {"on_each_member's_sign": {"agree": 3, "disagree": 0}, "on_each_pair's_order": {"agree": 1, "disagree": 1, "too_close_to_tell": 1}}, "HSE06-D3(BJ) against r²SCAN+rVV10": {"on_each_member's_sign": {"agree": 3, "disagree": 0}, "on_each_pair's_order": {"agree": 2, "disagree": 0, "too_close_to_tell": 1}, "mean_difference": 0.1, "mean_absolute_difference_as_percent_of_the_mean_size": 7.7, "mean_absolute_difference_in_changes_between_members_as_percent_of_their_mean_size": 45.0}, "rev-vdW-DF2 against r²SCAN+rVV10": {"on_each_member's_sign": {"agree": 3, "disagree": 0}, "on_each_pair's_order": {"agree": 2, "disagree": 0, "too_close_to_tell": 1}, "mean_difference": -0.0367, "mean_absolute_difference_as_percent_of_the_mean_size": 2.8, "mean_absolute_difference_in_changes_between_members_as_percent_of_their_mean_size": 20.0}, "RPBE against r²SCAN+rVV10": {"on_each_member's_sign": {"agree": 3, "disagree": 0}, "on_each_pair's_order": {"agree": 1, "disagree": 1, "too_close_to_tell": 1}, "mean_difference": 0.0733, "mean_absolute_difference_as_percent_of_the_mean_size": 6.7, "mean_absolute_difference_in_changes_between_members_as_percent_of_their_mean_size": 95.0}}}, {"quantity": "the largest rise on the whole way from the reactants to the products, any desorption included, in eV", "methods_and_checks": ["Plane-wave PAW DFT on slabs in VASP 6.6.1, with no zero-point terms. A learned potential proposed the structures, r²SCAN+rVV10 converged them, and any other method is a single point on those. Where 17 saddles from the same search were set against experiments, mostly for small molecules on silicon and metals, r²SCAN+rVV10's energy from the gas was off by 0.38 eV on average (70% of their mean size), and too low in 16. Against seven measured activation energies of eliminations from silanes, halodisilanes and germanes in the gas, r²SCAN+rVV10 with zero-point terms was off by 0.18 eV on average (8%), and missed our mark on the changes between like reactions (0.28 eV off, or about 100% of their mean size). On those molecules ωB97M-V (7%) and CCSD(T) (5%) met our marks. The highest step of one atom's removal didn't predict the measured activation energies of eight whole etches of Si and SiO₂, and missed our mark. Three of those, all by halogens or their atoms, had a stage for which no path to a stable product was found, and the other five were off by 0.8 eV on average (about 80%). These checks, and any counts of repeated searches, are from calculations in our DFT code, another code. The quickest 26 of 28 steps that were searched afresh in both codes had the same sort of outcome, though in one a search found only a part of the path. Their r²SCAN+rVV10 barriers and other energies differed by a mean 0.018 eV (under 2%), and by at most 0.05 eV but for two reaction energies (0.13 and 0.28 eV), whose searches probably found different products. The other 2 weren't compared. RPBE has no dispersion term, so can put a state that dispersion binds, as it does a large adsorbed molecule, far too high. The methods' agreement is therefore also counted without it."], "members": [{"member": "0, (*N)₃SiF, bond to *N (a back bond)", "note": "Its own record lists a doubt.", "r²SCAN+rVV10": 1.18, "HSE06-D3(BJ)": 1.33, "rev-vdW-DF2": 1.15, "RPBE": 1.35}, {"member": "1, (*N)₂SiF₂, bond to *N (a back bond)", "note": "Its own record lists a doubt.", "r²SCAN+rVV10": 1.38, "HSE06-D3(BJ)": 1.44, "rev-vdW-DF2": 1.32, "RPBE": 1.36}, {"member": "2, (*N)SiF₃, bond to *N (a back bond)", "note": "Its own record lists a doubt.", "r²SCAN+rVV10": 1.33, "HSE06-D3(BJ)": 1.42, "rev-vdW-DF2": 1.31, "RPBE": 1.4}], "agreement": {"margin": 0.03, "all methods but RPBE": {"on_each_member's_sign": {"agree": 3, "disagree": 0}, "on_each_pair's_order": {"agree": 2, "disagree": 0, "too_close_to_tell": 1}}, "all methods": {"on_each_member's_sign": {"agree": 3, "disagree": 0}, "on_each_pair's_order": {"agree": 1, "disagree": 1, "too_close_to_tell": 1}}, "HSE06-D3(BJ) against r²SCAN+rVV10": {"on_each_member's_sign": {"agree": 3, "disagree": 0}, "on_each_pair's_order": {"agree": 2, "disagree": 0, "too_close_to_tell": 1}, "mean_difference": 0.1, "mean_absolute_difference_as_percent_of_the_mean_size": 7.7, "mean_absolute_difference_in_changes_between_members_as_percent_of_their_mean_size": 45.0}, "rev-vdW-DF2 against r²SCAN+rVV10": {"on_each_member's_sign": {"agree": 3, "disagree": 0}, "on_each_pair's_order": {"agree": 2, "disagree": 0, "too_close_to_tell": 1}, "mean_difference": -0.0367, "mean_absolute_difference_as_percent_of_the_mean_size": 2.8, "mean_absolute_difference_in_changes_between_members_as_percent_of_their_mean_size": 20.0}, "RPBE against r²SCAN+rVV10": {"on_each_member's_sign": {"agree": 3, "disagree": 0}, "on_each_pair's_order": {"agree": 1, "disagree": 1, "too_close_to_tell": 1}, "mean_difference": 0.0733, "mean_absolute_difference_as_percent_of_the_mean_size": 6.7, "mean_absolute_difference_in_changes_between_members_as_percent_of_their_mean_size": 95.0}}}, {"quantity": "the saddle's energy from the gas, in eV", "methods_and_checks": ["Plane-wave PAW DFT on slabs in VASP 6.6.1, with no zero-point terms. A learned potential proposed the structures, r²SCAN+rVV10 converged them, and any other method is a single point on those. Where 17 saddles from the same search were set against experiments, mostly for small molecules on silicon and metals, r²SCAN+rVV10's energy from the gas was off by 0.38 eV on average (70% of their mean size), and too low in 16. Against seven measured activation energies of eliminations from silanes, halodisilanes and germanes in the gas, r²SCAN+rVV10 with zero-point terms was off by 0.18 eV on average (8%), and missed our mark on the changes between like reactions (0.28 eV off, or about 100% of their mean size). On those molecules ωB97M-V (7%) and CCSD(T) (5%) met our marks. The highest step of one atom's removal didn't predict the measured activation energies of eight whole etches of Si and SiO₂, and missed our mark. Three of those, all by halogens or their atoms, had a stage for which no path to a stable product was found, and the other five were off by 0.8 eV on average (about 80%). These checks, and any counts of repeated searches, are from calculations in our DFT code, another code. The quickest 26 of 28 steps that were searched afresh in both codes had the same sort of outcome, though in one a search found only a part of the path. Their r²SCAN+rVV10 barriers and other energies differed by a mean 0.018 eV (under 2%), and by at most 0.05 eV but for two reaction energies (0.13 and 0.28 eV), whose searches probably found different products. The other 2 weren't compared. RPBE has no dispersion term, so can put a state that dispersion binds, as it does a large adsorbed molecule, far too high. The methods' agreement is therefore also counted without it."], "members": [{"member": "0, (*N)₃SiF, bond to *N (a back bond)", "note": "Its own record lists a doubt.", "r²SCAN+rVV10": 0.38, "HSE06-D3(BJ)": 0.57, "rev-vdW-DF2": 0.41, "RPBE": 0.92}, {"member": "1, (*N)₂SiF₂, bond to *N (a back bond)", "note": "Its own record lists a doubt.", "r²SCAN+rVV10": 0.55, "HSE06-D3(BJ)": 0.68, "rev-vdW-DF2": 0.56, "RPBE": 0.95}, {"member": "2, (*N)SiF₃, bond to *N (a back bond)", "note": "Its own record lists a doubt.", "r²SCAN+rVV10": 0.48, "HSE06-D3(BJ)": 0.65, "rev-vdW-DF2": 0.5, "RPBE": 0.92}], "agreement": {"margin": 0.03, "all methods but RPBE": {"on_each_member's_sign": {"agree": 3, "disagree": 0}, "on_each_pair's_order": {"agree": 2, "disagree": 0, "too_close_to_tell": 1}}, "all methods": {"on_each_member's_sign": {"agree": 3, "disagree": 0}, "on_each_pair's_order": {"agree": 0, "disagree": 0, "too_close_to_tell": 3}}, "HSE06-D3(BJ) against r²SCAN+rVV10": {"on_each_member's_sign": {"agree": 3, "disagree": 0}, "on_each_pair's_order": {"agree": 2, "disagree": 0, "too_close_to_tell": 1}, "mean_difference": 0.163, "mean_absolute_difference_as_percent_of_the_mean_size": 34.8, "mean_absolute_difference_in_changes_between_members_as_percent_of_their_mean_size": 35.3}, "rev-vdW-DF2 against r²SCAN+rVV10": {"on_each_member's_sign": {"agree": 3, "disagree": 0}, "on_each_pair's_order": {"agree": 3, "disagree": 0}, "mean_difference": 0.02, "mean_absolute_difference_as_percent_of_the_mean_size": 4.3, "mean_absolute_difference_in_changes_between_members_as_percent_of_their_mean_size": 11.8}, "RPBE against r²SCAN+rVV10": {"on_each_member's_sign": {"agree": 3, "disagree": 0}, "on_each_pair's_order": {"agree": 0, "disagree": 0, "too_close_to_tell": 3}, "mean_difference": 0.46, "mean_absolute_difference_as_percent_of_the_mean_size": 97.9, "mean_absolute_difference_in_changes_between_members_as_percent_of_their_mean_size": 82.4}}}, {"quantity": "the adsorption energy, in eV", "methods_and_checks": ["Plane-wave PAW DFT on slabs in VASP 6.6.1, with no zero-point terms. A learned potential proposed the structures, r²SCAN+rVV10 converged them, and any other method is a single point on those. Where 17 saddles from the same search were set against experiments, mostly for small molecules on silicon and metals, r²SCAN+rVV10's energy from the gas was off by 0.38 eV on average (70% of their mean size), and too low in 16. Against seven measured activation energies of eliminations from silanes, halodisilanes and germanes in the gas, r²SCAN+rVV10 with zero-point terms was off by 0.18 eV on average (8%), and missed our mark on the changes between like reactions (0.28 eV off, or about 100% of their mean size). On those molecules ωB97M-V (7%) and CCSD(T) (5%) met our marks. The highest step of one atom's removal didn't predict the measured activation energies of eight whole etches of Si and SiO₂, and missed our mark. Three of those, all by halogens or their atoms, had a stage for which no path to a stable product was found, and the other five were off by 0.8 eV on average (about 80%). These checks, and any counts of repeated searches, are from calculations in our DFT code, another code. The quickest 26 of 28 steps that were searched afresh in both codes had the same sort of outcome, though in one a search found only a part of the path. Their r²SCAN+rVV10 barriers and other energies differed by a mean 0.018 eV (under 2%), and by at most 0.05 eV but for two reaction energies (0.13 and 0.28 eV), whose searches probably found different products. The other 2 weren't compared. RPBE has no dispersion term, so can put a state that dispersion binds, as it does a large adsorbed molecule, far too high. The methods' agreement is therefore also counted without it."], "members": [{"member": "0, (*N)₃SiF, bond to *N (a back bond)", "note": "Its own record lists a doubt.", "r²SCAN+rVV10": -0.8, "HSE06-D3(BJ)": -0.76, "rev-vdW-DF2": -0.75, "RPBE": -0.43}, {"member": "1, (*N)₂SiF₂, bond to *N (a back bond)", "note": "Its own record lists a doubt.", "r²SCAN+rVV10": -0.83, "HSE06-D3(BJ)": -0.76, "rev-vdW-DF2": -0.76, "RPBE": -0.4}, {"member": "2, (*N)SiF₃, bond to *N (a back bond)", "note": "Its own record lists a doubt.", "r²SCAN+rVV10": -0.85, "HSE06-D3(BJ)": -0.76, "rev-vdW-DF2": -0.8, "RPBE": -0.48}], "agreement": {"margin": 0.03, "all methods but RPBE": {"on_each_member's_sign": {"agree": 3, "disagree": 0}, "on_each_pair's_order": {"agree": 0, "disagree": 0, "too_close_to_tell": 3}}, "all methods": {"on_each_member's_sign": {"agree": 3, "disagree": 0}, "on_each_pair's_order": {"agree": 0, "disagree": 0, "too_close_to_tell": 3}}, "HSE06-D3(BJ) against r²SCAN+rVV10": {"on_each_member's_sign": {"agree": 3, "disagree": 0}, "on_each_pair's_order": {"agree": 0, "disagree": 0, "too_close_to_tell": 3}, "mean_difference": 0.0667, "mean_absolute_difference_as_percent_of_the_mean_size": 8.1, "mean_absolute_difference_in_changes_between_members_as_percent_of_their_mean_size": 100.0}, "rev-vdW-DF2 against r²SCAN+rVV10": {"on_each_member's_sign": {"agree": 3, "disagree": 0}, "on_each_pair's_order": {"agree": 1, "disagree": 0, "too_close_to_tell": 2}, "mean_difference": 0.0567, "mean_absolute_difference_as_percent_of_the_mean_size": 6.9, "mean_absolute_difference_in_changes_between_members_as_percent_of_their_mean_size": 40.0}, "RPBE against r²SCAN+rVV10": {"on_each_member's_sign": {"agree": 3, "disagree": 0}, "on_each_pair's_order": {"agree": 1, "disagree": 0, "too_close_to_tell": 2}, "mean_difference": 0.39, "mean_absolute_difference_as_percent_of_the_mean_size": 47.2, "mean_absolute_difference_in_changes_between_members_as_percent_of_their_mean_size": 120.0}}}, {"quantity": "the reaction energy, in eV", "methods_and_checks": ["Plane-wave PAW DFT on slabs in VASP 6.6.1, with no zero-point terms. A learned potential proposed the structures, r²SCAN+rVV10 converged them, and any other method is a single point on those. Where 17 saddles from the same search were set against experiments, mostly for small molecules on silicon and metals, r²SCAN+rVV10's energy from the gas was off by 0.38 eV on average (70% of their mean size), and too low in 16. Against seven measured activation energies of eliminations from silanes, halodisilanes and germanes in the gas, r²SCAN+rVV10 with zero-point terms was off by 0.18 eV on average (8%), and missed our mark on the changes between like reactions (0.28 eV off, or about 100% of their mean size). On those molecules ωB97M-V (7%) and CCSD(T) (5%) met our marks. The highest step of one atom's removal didn't predict the measured activation energies of eight whole etches of Si and SiO₂, and missed our mark. Three of those, all by halogens or their atoms, had a stage for which no path to a stable product was found, and the other five were off by 0.8 eV on average (about 80%). These checks, and any counts of repeated searches, are from calculations in our DFT code, another code. The quickest 26 of 28 steps that were searched afresh in both codes had the same sort of outcome, though in one a search found only a part of the path. Their r²SCAN+rVV10 barriers and other energies differed by a mean 0.018 eV (under 2%), and by at most 0.05 eV but for two reaction energies (0.13 and 0.28 eV), whose searches probably found different products. The other 2 weren't compared. RPBE has no dispersion term, so can put a state that dispersion binds, as it does a large adsorbed molecule, far too high. The methods' agreement is therefore also counted without it."], "members": [{"member": "0, (*N)₃SiF, bond to *N (a back bond)", "note": "Its own record lists a doubt.", "r²SCAN+rVV10": -2.08, "HSE06-D3(BJ)": -1.93, "rev-vdW-DF2": -1.83, "RPBE": -1.57}, {"member": "1, (*N)₂SiF₂, bond to *N (a back bond)", "note": "Its own record lists a doubt. It's to the lowest product found, which is at another bond or site than the path. The path's own is -1.07 eV in r²SCAN+rVV10.", "r²SCAN+rVV10": -1.49, "HSE06-D3(BJ)": -1.39, "rev-vdW-DF2": -1.33, "RPBE": -1.25}, {"member": "2, (*N)SiF₃, bond to *N (a back bond)", "note": "Its own record lists a doubt.", "r²SCAN+rVV10": -0.14, "HSE06-D3(BJ)": 0.03, "rev-vdW-DF2": -0.11, "RPBE": -0.52}], "agreement": {"margin": 0.03, "all methods but RPBE": {"on_each_member's_sign": {"agree": 2, "disagree": 0, "too_close_to_tell": 1}, "on_each_pair's_order": {"agree": 3, "disagree": 0}}, "all methods": {"on_each_member's_sign": {"agree": 2, "disagree": 0, "too_close_to_tell": 1}, "on_each_pair's_order": {"agree": 3, "disagree": 0}}, "HSE06-D3(BJ) against r²SCAN+rVV10": {"on_each_member's_sign": {"agree": 2, "disagree": 0, "too_close_to_tell": 1}, "on_each_pair's_order": {"agree": 3, "disagree": 0}, "mean_difference": 0.14, "mean_absolute_difference_as_percent_of_the_mean_size": 11.3, "mean_absolute_difference_in_changes_between_members_as_percent_of_their_mean_size": 3.6}, "rev-vdW-DF2 against r²SCAN+rVV10": {"on_each_member's_sign": {"agree": 3, "disagree": 0}, "on_each_pair's_order": {"agree": 3, "disagree": 0}, "mean_difference": 0.147, "mean_absolute_difference_as_percent_of_the_mean_size": 11.9, "mean_absolute_difference_in_changes_between_members_as_percent_of_their_mean_size": 11.3}, "RPBE against r²SCAN+rVV10": {"on_each_member's_sign": {"agree": 3, "disagree": 0}, "on_each_pair's_order": {"agree": 3, "disagree": 0}, "mean_difference": 0.123, "mean_absolute_difference_as_percent_of_the_mean_size": 30.5, "mean_absolute_difference_in_changes_between_members_as_percent_of_their_mean_size": 45.9}}}]}